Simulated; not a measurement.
{"step": "Mo(N(CH3)2)4* + H* → Mo(N(CH3)2)3* + HN(CH3)2*", "covered_by": "H*, 8 in the cell, or 4.6 a nm²", "face": "Mo(110)", "about": "Part of a network of reactions for the thermal atomic layer deposition of Mo on itself. The slab was cut from the crystal at rev-vdW-DF2's lattice (a = 3.149 Å), and is 6.7 Å thick, with its lowest 50% of atoms held. In rev-vdW-DF2's tests of this slab with Cl, CO and an adatom, a finer k-mesh than the energies' moved an energy of adsorption by up to 0.03 eV (1.5%), a wider cell (where the site was the same) by 0.02 eV (0.8%), and more held layers by 0.02 eV (0.9%), where the percentages are of those energies' mean size. ", "method": "Plane-wave PAW DFT in our DFT code. rev-vdW-DF2 made the structures and vibrations, from starts that learned potentials proposed, and r²SCAN+rVV10, optB88-vdW and RPBE are single points on those structures. optB88-vdW is close kin to rev-vdW-DF2, so their agreement shows little. RPBE has no dispersion, so it binds large fragments too weakly, to the slab and to each other. A star marks what is adsorbed. Energies are electronic, with no zero-point energy unless they say so. PET-MAD ran with D3 dispersion. The slab is Mo100, with its lowest 50 atoms held, in a cell of 1.75 nm² by 25 Å, with a dipole correction. Its k-mesh is 2×2 shifted for structures and 3×3 for energies, which are extrapolated from a Gaussian smearing of 0.2 eV. Each energy had a search for lower electronic states. rev-vdW-DF2's also tested for a magnet, and the other methods have spin only where it found one. In a bond or a structure the slab's atoms are marked (s) and the layer's (l), and z is from the slab's highest atom under the layer alone. Atoms count as bonded within 1.22 times the sum of their covalent radii plus 0.1 Å, and hollows of different stacking aren't told apart. Wavenumbers are with the slab held still, so by the reduced mass the stretch of a bond to one of its atoms is too low, by up to about half where that atom is much the lighter. The layer is held still too, so the stretch of a heavy atom's bond to one of its light atoms can be several times too low. The layer's copies are spectators, and whatever the equation names is added to them. Every structure has that same count, which stay whole on the slab but are arranged anew, and its energy is taken against the layer alone, as its own search arranged it, which needn't be the lowest way. What is added can squeeze the spectators into the rest of a small cell, which can cost more than on a wide face at this coverage. Only a metal atom that is added, bare or in a complex, may bond to spectators, and not if one of its ligands is their like. Any other bond to one counts as another species, and so as another step. Whether such a layer would form, or last at a process's temperature, isn't tested here. Each reactant and product is at its lowest found, in a cell of its own with the whole layer. But Mo(N(CH3)2)4* was sought by landing the free molecule, so a lower form may lie behind a barrier. A path may pass through such a form, and the values still count from the given one.", "the_layer_alone_in_rev-vdW-DF2": {"copies_by_their_bonds": {"H to 3 Mo": 8}}, "search": "The learned potential PET-MAD began 18 scans and 40 guesses with the bonds half made, tried tops in 64 further arrangements of the spectators, and refined the lowest. DFT tried 3 of its lowest paths, and a lower one may exist. Moves between sites, of the spectators too, are taken to be faster than the step.", "known_errors": ["Against 15 barriers of small molecules on Ru, Rh, Ir and NiAl, derived from measurements (three are those of functionals that match molecular beams, one of them RPBE), the mean absolute error was 0.41 eV (46% of the mean size) in rev-vdW-DF2, 0.50 (55%) in r²SCAN+rVV10, 0.35 (39%) in optB88-vdW and 0.16 (18%) in RPBE. On average rev-vdW-DF2 put the 7 from the gas 0.56 eV (77%) too low, the 5 splittings on the surface 0.29 eV (31%) too low and the 3 recombinations 0.28 eV (22%) too high. In rev-vdW-DF2, 29 differences between them of over 0.2 eV (0.87 on average) were 58% off, and 86% had the right sign. So rev-vdW-DF2 missed our pass mark (0.2 eV and 25%, with differences under 50% off and 85% right in sign). RPBE met it. Trends between faces are barely tested. No measured case had a halogen, a precursor or a large ligand, or was on Mo or a silicide.", "In all 26 whole reactions that were checked against tabulated enthalpies (of metal halides, carbonyls and RuO₄), all four methods put the way from the gaseous precursor to the film too far uphill, by a mean 1.6 to 1.9 eV a molecule (47% to 57% of the mean size). Their spread doesn't show this error, and how it's shared among the steps is unknown.", "That check is of clean faces. Among spectators only two values were checked, water's binding among O on Ru and CO's barrier to burning among O on Rh (with 0.44 of a layer, against the measured 0.5), and the mean absolute error was 0.18 eV (20% of the mean size) in rev-vdW-DF2, 0.33 (37%) in r²SCAN+rVV10, 0.18 (21%) in optB88-vdW and 0.27 (30%) in RPBE. These are too few for a pass.", "A lower arrangement may exist. A fragment that is no step's reactant has seldom had such a start.", "Of 161 random states and tops on covered faces, a search twice as long from another seed found one lower by over 0.1 eV for 29 (18%), by 1.12 eV at most, and only a higher one for 25. It found one for 1 of the 2 that had none.", "In 14 random cases with no spin in the narrower cells, VASP's r²SCAN+rVV10 gave the saddles' heights over their two ends within 0.008 eV of this program's on average (1.0% of their mean size), and 0.04 eV at worst."], "outcome": "The top is a saddle that was converged on DFT's forces, with a negative curvature along its mode. DFT relaxations from its two sides gave the structures before and after it. Those could stop at 0.05 eV/Å, so either may be a shelf and no true minimum.", "top_above_the_reactants_eV": {"covered": {"rev-vdW-DF2": 1.27, "r²SCAN+rVV10": 1.35, "optB88-vdW": 1.29}, "clean": {"rev-vdW-DF2": 1.39, "optB88-vdW": 1.42, "RPBE": 1.33}}, "rise_of_the_top_from_the_clean_face_eV": {"rev-vdW-DF2": 0.05, "r²SCAN+rVV10": 0.03, "optB88-vdW": 0.02, "RPBE": 0.06, "range": "0.04 eV, of values near zero (0.03 eV without RPBE)", "signs": "too near zero to tell"}, "rates": {"about": "By transition-state theory, at kT/h over the highest in free energy of the top and the two sides, with no tunnelling, diffusion or count of equivalent paths. Where two fragments meet, a constant is per site, and is to be multiplied by both coverages. The adsorbate's atoms vibrate harmonically on a rigid slab, with imaginary modes and those under 50 cm⁻¹ raised to that, which understates the entropy of what is loosely bound. They leave out the layer's own vibrations and the entropy of its arrangements. The products apart have no energy here, so no rise to them is counted.", "°C": [200, 300, 400], "forward": {"rev-vdW-DF2_zero_point_change_to_the_top_eV": -0.01, "rev-vdW-DF2_prefactor_over_the_top_at_300_°C_per_s": "7.1e+12", "log10_rate_constant_per_s": {"rev-vdW-DF2": [-0.7, 1.7, 3.4], "r²SCAN+rVV10": [-1.5, 1.1, 2.8], "optB88-vdW": [-0.9, 1.5, 3.3], "RPBE": [-2.8, -0.1, 1.9], "range": [2.1, 1.8, 1.5], "range_without_RPBE": [0.8, 0.6, 0.6]}}}, "in_rev-vdW-DF2": {"apart": {"Mo(N(CH3)2)4*": "Mo to 3 Mo; N to 1 Mo (×3)", "H*": "H to 3 Mo"}, "along_the_path": {"before": {"eV_against_the_top_on_the_structures_mesh": -1.13, "parting_Mo1–N24_Å": 2.16, "forming_N24–H38_Å": 2.35, "bonded": "Mo to 4 Mo; N to 1 Mo (×3); C to 1 Mo; H to 1 Mo; H to 3 Mo"}, "top": {"eV_against_the_top_on_the_structures_mesh": 0.0, "parting_Mo1–N24_Å": 2.33, "forming_N24–H38_Å": 1.29, "bonded": "Mo to 4 Mo; N to 1 Mo (×3); H to 1 Mo"}, "after": {"eV_against_the_top_on_the_structures_mesh": -1.39, "parting_Mo1–N24_Å": 4.84, "forming_N24–H38_Å": 1.03, "bonded": "Mo to 4 Mo; N to 1 Mo (×2)"}}, "at_the_top": {"bonds_to_the_slab_Å": {"Mo1–Mo(s)": [2.64, 2.76, 2.96, 2.97], "N6–Mo(s)": [2.15], "N24–Mo(s)": [2.46], "N33–Mo(s)": [2.17], "H38–Mo(s)": [1.95]}, "own_bonds_Å": {"Mo1–N6": 2.4, "C2–N6": 1.48, "N6–C7": 1.48, "Mo1–C11": 2.62, "Mo1–N15": 1.99, "C11–N15": 1.45, "N15–C16": 1.44, "Mo1–N24": 2.33, "C20–N24": 1.48, "N24–C25": 1.49, "Mo1–N33": 2.34, "C29–N33": 1.48, "N33–C34": 1.48, "N24–H38": 1.29}, "bader_charge_e": -0.76, "bader_charges_e": {"Mo1": 1.02, "C2": 0.31, "N6": -1.07, "C7": 0.29, "C11": 0.3, "N15": -1.03, "C16": 0.34, "C20": 0.29, "N24": -1.02, "C25": 0.29, "C29": 0.3, "N33": -1.07, "C34": 0.31}, "work_function_eV": {"the_layer_alone": 4.85, "with_it": 3.5}, "wavenumbers_cm-1": "978i 50 62 68 85 96 106 110 133 147 153 161 171 175 205 208 210 216 227 231 239 254 258 260 268 295 306 318 347 362 373 405 410 424 464 472 486 519 544 563 855 877 879 888 894 973 973 990 1028 1034 1051 1051 1070 1074 1080 1087 1094 1104 1107 1114 1146 1150 1152 1158 1214 1348 1349 1363 1366 1372 1379 1384 1388 1391 1394 1400 1402 1407 1409 1413 1418 1426 1429 1439 1441 1445 1456 1465 1475 1483 2796 2815 2827 2844 2861 2862 2865 2870 2873 2879 2884 2887 2898 2926 2928 2933 2942 2943 2946 2985 2991 2998 3022 3051", "to_the_nearest_spectators_Å": ["H31–H(l) 2.37", "H37–H(l) 2.38", "H5–H(l) 2.60"], "structure_Å": "Mo1 0.00 0.00 2.19; C2 3.14 -0.33 2.74; H3 3.07 0.67 2.28; H4 3.12 -0.20 3.84; H5 4.13 -0.77 2.49; N6 2.06 -1.23 2.28; C7 2.34 -2.49 2.99; H8 2.09 -2.43 4.06; H9 1.80 -3.34 2.54; H10 3.41 -2.73 2.91; C11 0.52 0.71 4.66; H12 -0.03 1.45 5.28; H13 1.37 0.32 5.26; H14 -0.18 -0.14 4.51; N15 0.95 1.27 3.39; C16 1.81 2.42 3.56; H17 1.29 3.24 4.10; H18 2.13 2.80 2.58; H19 2.71 2.17 4.16; C20 -2.72 -1.72 2.96; H21 -3.31 -1.08 2.27; H22 -3.22 -2.70 3.02; H23 -2.72 -1.24 3.95; N24 -1.35 -1.88 2.44; C25 -0.70 -2.92 3.29; H26 0.01 -3.49 2.67; H27 -1.45 -3.62 3.67; H28 -0.16 -2.47 4.14; C29 -2.96 1.35 3.16; H30 -2.70 1.06 4.19; H31 -3.52 2.30 3.22; H32 -3.65 0.62 2.73; N33 -1.75 1.54 2.32; C34 -1.25 2.86 2.75; H35 -1.05 2.88 3.84; H36 -0.30 3.11 2.24; H37 -2.00 3.64 2.54; H38 -1.59 -2.65 1.43; Mo(s) -1.01 -1.41 0.05; Mo(s) -1.81 1.20 0.18; Mo(s) 1.72 -1.30 0.16; Mo(s) 0.83 1.20 0.00; H(l) -4.25 2.88 1.04; H(l) -2.43 5.46 1.06; H(l) 5.73 -2.25 1.07"}}, "notes": ["Some of the clean face's values are from a cell of another width."], "doubts": ["Some of these results are doubtful; see the notes after them."], "notes_on_the_results": {"doubts": ["In rev-vdW-DF2 1 of 4 starts of Mo(N(CH3)2)4* on the clean face didn't stay as they were. The lowest of those became Mo(N(CH3)2)3* + N(CH3)2*, 0.15 eV above the given state, which may be short-lived."]}, "run_times": ["a search for a fragment's layers with the learned potential PET-MAD (142 atoms): 2,122 s on 16 vCPUs (AMD EPYC).", "anneals by molecular dynamics, and relaxations with a learned potential, and not DFT (108 atoms): 107 s on one shared H100.", "relaxations with a learned potential, and not DFT (108 atoms): 2 s on one shared H100.", "rev-vdW-DF2 relaxation of a slab in our DFT code, 4 runs (108 atoms): 71 to 119 s each on 16 vCPUs (AMD EPYC).", "rev-vdW-DF2 single point on a slab in our DFT code, with a search for lower electronic states, 3 runs (108 to 146 atoms): 48 to 990 s each on 16 vCPUs (AMD EPYC).", "a search for a fragment's poses with the learned potential PET-MAD (137 atoms): 849 s on 16 vCPUs (AMD EPYC).", "a search for a step's saddles with the learned potential PET-MAD, 2 runs (138 to 146 atoms): 2,961 to 2,979 s each on 16 vCPUs (AMD EPYC).", "a search for a fragment's poses among spectators with the learned potential PET-MAD (145 atoms): 1,046 s on 16 vCPUs (AMD EPYC).", "rev-vdW-DF2 search for a saddle and its ends in our DFT code, with the learned potential PET-MAD choosing the steps (146 atoms): 3,419 s on 16 vCPUs (AMD EPYC).", "a run of our DFT code that needed more memory (108 atoms): 444 s on 16 vCPUs (AMD EPYC).", "rev-vdW-DF2 single point on a slab in our DFT code, with a search for lower electronic states (108 atoms): 205 s on 32 vCPUs (AMD EPYC).", "r²SCAN+rVV10 single point on a slab in our DFT code, with a search for lower electronic states, 2 runs (108 to 146 atoms): 216 to 376 s each on 16 vCPUs (AMD EPYC).", "optB88-vdW single point on a slab in our DFT code, with a search for lower electronic states, 2 runs (108 to 146 atoms): 85 to 180 s each on 16 vCPUs (AMD EPYC).", "RPBE single point on a slab in our DFT code, with a search for lower electronic states, 2 runs (108 to 146 atoms): 67 to 112 s each on 16 vCPUs (AMD EPYC).", "rev-vdW-DF2 force constants of an adsorbate by finite differences in our DFT code, 7 runs (146 atoms): 1,363 to 1,829 s each on 16 vCPUs (AMD EPYC)."]}